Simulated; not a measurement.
{"material": "amorphous AlN", "defect": "Zr in place of Al", "method": "These results are calculated by density functional theory, in the hybrid HSE06 unless a key names another functional. The film is modelled by 6 periodic cells, with no surface, which were chosen from 12 for a low energy and a wide gap. First the learned potential PET-MAD-S 1.6 quenched them from the melt at about 100 K/ps, with springs to keep hot anions from pairing. r²SCAN then aged each by keeping whichever of over 100 local disturbances lowered it, and r²SCAN+rVV10 relaxed it to zero stress. Plain r²SCAN then relaxed its atoms once more. Each site is a random Al atom of a cell. The film only relaxes about the defect, and isn't melted or annealed with it, so an impurity that was there during growth may be bonded otherwise. Our plane-wave PAW DFT code relaxed each charge at fixed volume and spin, first in r²SCAN (500 eV) from distorted starts and from the neighbouring charges' structures, and then in HSE06 (450 eV) from the best of those, at the k-point (¼, ¼, ¼), with Γ too for the band edges. Spin–orbit coupling and zero-point motion are left out. Charged cells have Kumagai and Oba's correction, and vertical levels that of Gake et al., both in our own code, with the film's dielectric constants from perturbation theory in r²SCAN, at Γ in one to three of its cells.", "known_error": "In our tests, mostly on vacancies, H and main-group guests in oxides and nitrides, a site's thermodynamic level in HSE06 moved by 0.05 eV in VASP at the same structures (root mean square), by 0.2 in a cell four times as large, and by 0.2 with 60% more starts, which moved a mean of six sites by 0.1. Most hardly moved, and a few by 1 eV or more. Those starts moved HSE06's vertical levels by 0.4 eV, and formation energies in both HSE06 and r²SCAN by 0.2, apart from two sites in Si₃N₄. Where we compared them, HSE06's gaps of such cells lay from about 1.5 eV under measured ones (SiO₂ and AlN) to about 1 over (Nb₂O₅), so whether a level near an edge is in a real film's gap isn't settled.", "check_against_measurements": "We found no measured level of an identified defect in an amorphous nitride. In HSE06, eleven vertical levels in amorphous oxides were 0.9 eV from measured absorption, photoemission and detrapping energies (root mean square), which misses our bar of 0.6, though an absorption also has the attraction that these leave out. The error in a change was 1.2 eV, against 2.1 for predicting none. HSE06's thermodynamic levels in two silicate glasses failed against redox potentials in melts: under 80% of pairs were in order, and changes were worse than predicting none. A melt compensates each charge and these cells don't, and the errors follow the defect's charge, by about 1 eV for each unit.", "definitions": "A level is the Fermi level at which two relaxed charges are equal in energy, whatever barrier lies between them. A vertical level keeps the atoms of its first charge, and has no attraction between electron and hole. Each method's edges are its own highest filled and lowest empty levels of the same cell with nothing added. They can be tail states, and they and the film's own traps can lie on the miscoordinated atoms that a fast quench leaves. U is the level at which a charge gains an electron less that at which it loses one. It is given only at sites where every carrier is on or beside the defect, and the spin on the Zr changes in both steps with no bond between anions made or broken, so its mean needn't be the difference of the mean levels. A carrier counts as spread if under about half of it lies in a sphere of 15 atoms' volume. So small a cell can't hold a shallow, hydrogen-like state. A state with no unpaired electron is spin-restricted. Each method has its own state of each charge, which is the lowest that it found, except that one with a spread carrier has to be 0.7 eV lower to count, and one with a carrier trapped elsewhere 0.5 eV. Charges that weren't tried can be lower, as the film itself can trap further carriers. A bond is any contact within 0.45 Å of the covalent radii's sum that no third atom bridges at over 80°. Formation energies have the Fermi level at the method's own valence edge, and exchange atoms with ω-Zr and fcc Al. They leave out what the glass itself gained, where undoing the defect shows a gain. If the Zr held all the change, its formal valence would be the charge plus 3. An atom's spin or share is that in its Voronoi cell.", "charges_tried": ["+1", "0", "−1"], "site": "6 of 6", "place_angstrom": [7.97, 4.5, 6.61], "bonds_of_the_Al_that_was_there_in_r2scan": "N at 1.82, N at 1.85, N at 1.86, N at 1.90 Å", "the_host_cells_atoms_by_number_of_bonds_in_r2scan": {"Al": {"4": 51, "5": 3}, "N": {"3": 1, "4": 49, "5": 4}}, "structure_before_relaxing_made_from_the_r2scan_host": {"lattice_angstrom": [[10.345, -0.01, -0.03], [-0.01, 10.449, 0.136], [-0.03, 0.136, 10.866]], "positions_angstrom": {"Al1": [2.64, 5.75, 8.43], "Al2": [3.62, 6.28, 2.15], "Al3": [2.04, 7.48, 6.22], "Al4": [5.3, 8.12, 1.53], "Al5": [7.94, 7.96, 10.66], "Al6": [5.84, 3.14, 5.08], "Al7": [6.92, 2.48, 2.46], "Al8": [7.65, 4.36, 9.12], "Al9": [6.53, 1.86, 7.75], "Al10": [9.34, 6.82, 5.36], "Al11": [10.36, 9.59, 3.05], "Al12": [4.44, 0.67, 1.73], "Al13": [5.62, 0.11, 3.79], "Al14": [2.45, 4.37, 10.92], "Al15": [2.85, 9.92, 7.93], "Al16": [1.67, 7.42, 3.79], "Al17": [7.8, 7.5, 7.73], "Al18": [8.33, 1.03, 4.96], "Al19": [0.64, 2.03, 5.98], "Al20": [1.8, 2.66, 8.92], "Al21": [5.23, 5.73, 10.55], "Al22": [6.14, 2.59, 10.86], "Al23": [9.36, 6.73, 2.47], "Al24": [0.4, 8.05, 8.86], "Al25": [0.54, 1.56, 3.34], "Al26": [3.15, 2.39, 3.88], "Al27": [5.68, 9.65, 6.61], "Al28": [4.69, 4.04, 8.49], "Al29": [10.06, 10.11, 10.99], "Al30": [8.53, 9.84, 7.49], "Al31": [0.27, 9.4, 5.95], "Al32": [2.78, 9.32, 10.89], "Al33": [9.11, 4.09, 4.35], "Al34": [3.48, 5.15, 5.01], "Al35": [10.17, 5.59, 10.41], "Al36": [7.68, 0.61, 10.3], "Al37": [5.56, 6.44, 7.21], "Al38": [9.65, 2.34, 0.02], "Al39": [3.6, 1.76, 6.74], "Al40": [4.8, 7.65, 4.52], "Al41": [4.19, 0.7, 9.64], "Al42": [6.62, 5.7, 3.8], "Al43": [1.18, 4.6, 2.5], "Al44": [5.08, 8.02, 9.23], "Al45": [2.92, 10.09, 4.82], "Al46": [0.63, 4.9, 7.14], "Al47": [1.4, 7.38, 0.96], "Al48": [4.95, 3.97, 2.18], "Al49": [7.71, 8.61, 4.57], "Al50": [1.81, 1.55, 1.06], "Al51": [8.36, 4.76, 1.29], "Al52": [7.67, 10.29, 2.05], "Al53": [9.46, 1.95, 8.0], "N54": [5.98, 4.13, 9.87], "N55": [0.46, 7.91, 2.46], "N56": [3.27, 7.87, 1.24], "N57": [9.7, 2.33, 4.52], "N58": [6.03, 7.5, 10.78], "N59": [3.22, 0.49, 0.4], "N60": [3.07, 8.22, 4.76], "N61": [5.84, 9.87, 2.08], "N62": [0.7, 6.13, 8.79], "N63": [7.28, 4.28, 4.94], "N64": [0.55, 7.65, 5.19], "N65": [1.05, 10.38, 4.45], "N66": [7.84, 1.72, 0.98], "N67": [8.13, 6.94, 3.87], "N68": [2.37, 2.3, 5.52], "N69": [3.87, 0.68, 3.49], "N70": [0.99, 8.83, 10.5], "N71": [4.44, 6.21, 8.76], "N72": [2.98, 4.07, 9.14], "N73": [9.6, 5.1, 5.93], "N74": [1.31, 5.5, 0.75], "N75": [8.6, 8.37, 6.25], "N76": [0.31, 0.53, 1.61], "N77": [4.03, 4.94, 0.94], "N78": [1.45, 8.81, 7.45], "N79": [6.04, 1.22, 9.56], "N80": [8.82, 8.44, 8.93], "N81": [5.07, 6.1, 5.5], "N82": [7.96, 3.04, 7.82], "N83": [8.89, 6.48, 0.65], "N84": [5.23, 2.29, 1.53], "N85": [1.81, 2.74, 2.59], "N86": [3.94, 10.38, 6.47], "N87": [1.17, 2.86, 10.68], "N88": [6.04, 8.19, 7.69], "N89": [8.58, 10.01, 3.69], "N90": [6.69, 1.64, 4.13], "N91": [2.9, 1.29, 8.42], "N92": [3.86, 9.33, 9.39], "N93": [2.34, 5.64, 6.58], "N94": [5.27, 6.83, 2.89], "N95": [7.3, 5.74, 7.82], "N96": [5.13, 2.9, 6.97], "N97": [8.31, 9.46, 0.56], "N98": [9.69, 4.82, 2.73], "N99": [4.41, 3.75, 4.01], "N100": [9.81, 0.56, 6.61], "N101": [7.1, 0.41, 6.77], "N102": [9.38, 1.06, 9.64], "N103": [6.82, 4.38, 2.23], "N104": [5.96, 9.05, 4.88], "N105": [8.92, 4.17, 10.49], "N106": [0.53, 3.06, 7.61], "N107": [2.39, 5.72, 3.46], "Zr108": [7.97, 4.5, 6.61]}}, "gap_in_hse06_ev": 3.47, "gap_in_r2scan_ev": 2.75, "levels": [{"charges": "+1/0", "above_valence_edge_in_hse06_ev": 3.11, "below_conduction_edge_in_hse06_ev": 0.36, "above_valence_edge_in_r2scan_ev": 2.36}, {"charges": "0/−1", "above_valence_edge_in_hse06_ev": 2.4, "below_conduction_edge_in_hse06_ev": 1.07, "above_valence_edge_in_r2scan_ev": 2.03}, {"charges": "+1/−1", "above_valence_edge_in_hse06_ev": 2.75, "below_conduction_edge_in_hse06_ev": 0.72, "above_valence_edge_in_r2scan_ev": 2.19}], "vertical_levels": [{"from_charge": "0", "to_charge": "+1", "above_valence_edge_in_hse06_ev": 1.81, "below_conduction_edge_in_hse06_ev": 1.66}, {"from_charge": "−1", "to_charge": "0", "above_valence_edge_in_hse06_ev": 1.37, "below_conduction_edge_in_hse06_ev": 2.09}], "u_by_charge_in_hse06_ev": {"0": -0.71}, "states_in_hse06": [{"charge": "+1", "unpaired_electrons": 0, "lowest_of_the_charges_tried_at_fermi_levels": "below 2.75 eV", "formation_energy_in_r2scan_ev": 0.14, "correction_included_in_hse06_ev": 0.4, "bonds_of_the_added_Zr": "N at 1.99, N at 2.03, N at 2.04, N at 2.06 Å", "unpaired_electrons_tried_in_either_method": [0], "starts": {"HSE06": 2, "r²SCAN": 8}, "largest_force_ev_per_angstrom": 0.012, "relaxed_positions_of_atoms_that_moved_over_0.15_angstrom": {"Al37": [5.46, 6.52, 7.3], "Al42": [6.69, 5.7, 3.56], "N63": [7.25, 4.23, 4.68], "N82": [7.95, 2.97, 7.95], "N95": [7.23, 5.81, 8.04], "N103": [6.81, 4.39, 2.08], "Zr108": [7.76, 4.5, 6.58]}}, {"charge": "0", "unpaired_electrons": 1, "carriers": "on or beside the defect", "formation_energy_in_r2scan_ev": 2.49, "bonds_of_the_added_Zr": "N at 2.00, N at 2.05, N at 2.10, N at 2.15 Å", "atoms_with_most_spin": [{"atom": "Zr108", "spin": 0.25}, {"atom": "Al10", "spin": 0.15, "from_the_added_atom_angstrom": 2.9, "bonds": "N at 1.77, N at 1.89, N at 1.95, N at 1.96 Å"}, {"atom": "Al17", "spin": 0.14, "from_the_added_atom_angstrom": 3.0, "bonds": "N at 1.86, N at 1.87, N at 1.91, N at 1.97 Å"}, {"atom": "N95", "spin": 0.1, "from_the_added_atom_angstrom": 2.1, "bonds": "Al at 1.87, Al at 1.88, Al at 2.02, Zr at 2.10 Å"}], "other_minima": [{"uncorrected_energy_over_this_in_hse06_ev": -0.1, "unpaired_electrons": 1, "carriers": "some trapped elsewhere in the film"}], "unpaired_electrons_tried_in_either_method": [1], "starts": {"HSE06": 2, "r²SCAN": 12}, "largest_force_ev_per_angstrom": 0.009, "relaxed_positions_of_atoms_that_moved_over_0.15_angstrom": {"Al8": [7.61, 4.35, 9.27], "Al37": [5.48, 6.52, 7.34], "Al42": [6.7, 5.71, 3.58], "N63": [7.27, 4.24, 4.69], "N75": [8.66, 8.51, 6.2], "N95": [7.17, 5.84, 8.22], "Zr108": [7.8, 4.7, 6.56]}}, {"charge": "−1", "unpaired_electrons": 0, "carriers": "on or beside the defect", "lowest_of_the_charges_tried_at_fermi_levels": "above 2.75 eV", "formation_energy_in_r2scan_ev": 4.52, "correction_included_in_hse06_ev": -0.09, "bonds_of_the_added_Zr": "N at 2.05, N at 2.07, N at 2.08, N at 2.21, Al at 2.91 Å", "other_minima": [{"uncorrected_energy_over_this_in_hse06_ev": 0.52, "unpaired_electrons": 2, "carriers": "some trapped elsewhere in the film"}, {"uncorrected_energy_over_this_in_hse06_ev": 0.63, "unpaired_electrons": 0}], "unpaired_electrons_tried_in_either_method": [0, 2], "starts": {"HSE06": 4, "r²SCAN": 16}, "largest_force_ev_per_angstrom": 0.031, "relaxed_positions_of_atoms_that_moved_over_0.15_angstrom": {"Al5": [7.8, 7.78, 10.74], "Al8": [7.83, 4.21, 9.53], "Al11": [10.32, 9.73, 2.91], "Al16": [1.67, 7.53, 3.68], "Al17": [7.95, 7.41, 7.88], "Al24": [0.56, 7.96, 8.73], "Al28": [4.81, 4.12, 8.44], "Al29": [9.75, 9.68, 10.34], "Al35": [10.01, 5.56, 10.27], "Al37": [5.66, 6.47, 7.03], "Al38": [9.77, 2.06, 0.25], "Al51": [8.44, 4.7, 1.44], "N62": [0.87, 6.1, 8.74], "N66": [7.71, 1.58, 1.0], "N76": [0.2, 0.83, 1.67], "N80": [9.02, 8.6, 8.91], "N81": [5.04, 6.19, 5.36], "N82": [7.94, 2.94, 8.1], "N88": [6.19, 8.18, 7.74], "N95": [8.38, 5.8, 8.75], "N97": [8.2, 9.35, 0.49], "N105": [9.06, 3.93, 10.83], "Zr108": [7.93, 4.64, 6.92]}}]}